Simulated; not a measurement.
{"material": "amorphous Si₆₁K₂₈B₁₁ oxide", "family": "silicate glasses and oxynitrides", "design": {"base": "Si", "second": "K", "second_percent": 28, "third": "B", "third_percent": 11, "fourth": null, "fourth_percent": 0, "nitrogen": 0}, "nominal_atomic_percent": {"B": 4.36, "K": 11.09, "O": 60.4, "Si": 24.16}, "method": "One cell of this glass, which learned potentials quenched from the melt and DFT then relaxed. One cell's values scatter about the glass's. Springs kept the hot anions from pairing. So fast a quench leaves more disorder than a real glass has, and the composition may really crystallise or unmix. VASP then calculated the cells in r²SCAN+rVV10 at one k-point, without spin. A cell counts as relaxed if no force is over 0.15 eV/Å. A learned potential proposes how the ions follow a strain or a field, and directions in which it slides are pinned. That can leave one cell's modulus a fifth too high. The moduli are Voigt's averages, an upper bound. Neighbours are counted within 1.32 times the cation's usual distance to its three nearest anions, and their means are over the cations. The mean bond length averages each kind of bond's median. The formation energy is from the elements' crystals and molecules, whose runs had their own cutoff and k-meshes, with no correction. The electrons' responses are plain r²SCAN's. The spectrum is of independent electrons on a finer mesh, with the empty bands raised by HSE06's shift. Tauc's line is fitted where α is 30,000 to 200,000 per cm, and no gap is given where it ends well below the cells' lowest transitions. The index is at 633 nm, from ε∞ in a finite field, with that spectrum's dispersion.", "check_against_measurements": {"summary": "Against measurements on dense films and bulk glasses of oxides and oxynitrides, this method's mean error, and its root-mean-square error in a change, were: density 1% low and 5% (45 cases); Young's modulus 18% low and 21% (29 cases); index 1% high and 3% (34 cases); dielectric constant κ 3% low and 37% (76 cases); Tauc gap 13% low and 23% (31 cases, and 1 with no value). Over amorphous materials of all sorts, they were 1% high and 2% for 50 bond lengths, and 1% high and 13% for 53 coordination numbers. No formation energy or thermal conductivity was compared.", "properties": {"density": {"bar": "met", "least_change_taken_as_resolved": "12%"}, "Young's modulus": {"bar": "missed, with an error in a change of 21% (23% among films), against a bar of 11% and 64% for predicting no change", "least_change_taken_as_resolved": "26%"}, "refractive index": {"bar": "missed, with an error in a change of 4.1% among films, against a bar of 3.5% and 19% for predicting no change", "least_change_taken_as_resolved": "7%"}, "dielectric constant κ": {"bar": "missed, with an error in a change of 37% (45% among films), against a bar of 15% and 90% for predicting no change", "least_change_taken_as_resolved": "57%"}, "Tauc gap": {"bar": "missed, with an error in a change of 23%, against a bar of 9% and 39% for predicting no change", "least_change_taken_as_resolved": "26%"}, "mean bond length": {"bar": "missed, with an error in a change of 2.7% among films, against a bar of 2% and 22% for predicting no change", "least_change_taken_as_resolved": "4%"}, "mean coordination number": {"bar": "missed, with an error in a change of 13% (15% among films), against a bar of 10% and 69% for predicting no change", "least_change_taken_as_resolved": "17%"}}}, "atoms_in_the_cell": {"B": 5, "K": 11, "O": 61, "Si": 24}, "density_g_per_cm3": 2.164, "youngs_modulus_gpa": 29.312, "mean_coordination": 4.45, "mean_bond_length_angstrom": 2.041, "formation_energy_ev_per_atom": -2.776, "bulk_modulus_gpa": 16.772, "shear_modulus_gpa": 12.125, "failures": [], "structure_from_the_learned_potential": {"cubic_cell_side_angstrom": 11.939, "positions_angstrom": {"B": [[4.549, 6.668, 2.156], [6.186, 9.159, 8.17], [3.815, 4.275, 10.963], [8.21, 3.971, 2.93], [8.81, 3.708, 0.45]], "K": [[11.814, 7.507, 10.477], [7.32, 11.188, 10.665], [8.629, 7.039, 1.636], [0.311, 7.57, 6.892], [9.94, 10.234, 2.045], [11.724, 0.142, 9.348], [5.954, 2.611, 0.516], [10.859, 3.897, 5.732], [7.294, 7.36, 5.9], [3.445, 0.152, 10.957], [0.494, 5.013, 1.72]], "O": [[3.141, 11.046, 3.139], [10.204, 4.146, 0.284], [6.92, 0.201, 8.151], [2.939, 4.447, 9.919], [8.754, 8.477, 3.708], [11.086, 1.732, 11.637], [6.938, 5.08, 8.994], [7.091, 6.563, 11.124], [4.445, 1.073, 7.874], [1.738, 1.811, 9.972], [8.669, 2.269, 0.608], [6.908, 4.575, 6.337], [4.117, 7.78, 2.837], [4.151, 5.409, 2.581], [0.675, 2.042, 4.76], [7.097, 9.697, 7.286], [9.106, 11.429, 6.969], [1.205, 11.346, 4.802], [8.951, 3.954, 7.802], [11.494, 0.289, 6.515], [10.307, 10.338, 4.852], [9.786, 8.03, 6.204], [3.953, 11.747, 5.612], [0.751, 9.489, 8.958], [2.447, 8.977, 4.597], [10.6, 3.413, 9.684], [5.659, 7.92, 8.101], [9.792, 1.002, 4.832], [5.697, 1.271, 10.238], [11.361, 8.067, 4.085], [2.797, 10.908, 7.915], [11.27, 5.333, 7.899], [10.243, 0.973, 2.182], [7.815, 0.88, 3.202], [5.366, 0.422, 3.499], [0.707, 3.923, 11.269], [8.224, 4.387, 1.66], [6.524, 2.252, 5.062], [3.274, 9.597, 10.155], [6.5, 2.693, 8.06], [3.173, 6.373, 4.82], [3.344, 3.229, 11.752], [11.348, 7.795, 1.371], [9.413, 11.649, 11.935], [5.369, 6.844, 1.085], [0.844, 9.73, 2.658], [2.034, 1.121, 6.749], [1.554, 7.203, 2.886], [9.345, 5.769, 9.752], [3.092, 1.643, 3.844], [2.263, 4.068, 4.03], [4.801, 4.245, 4.837], [1.098, 2.594, 2.162], [4.651, 7.472, 10.534], [7.193, 4.452, 3.739], [9.169, 3.128, 3.486], [3.161, 8.307, 8.205], [7.962, 4.098, 11.264], [4.956, 4.952, 11.274], [5.594, 9.827, 9.228], [6.98, 11.647, 5.487]], "Si": [[9.925, 8.648, 4.771], [1.859, 10.286, 3.787], [3.584, 4.969, 4.081], [1.745, 2.544, 3.558], [9.315, 1.501, 3.375], [9.827, 1.111, 0.554], [7.498, 11.241, 6.97], [7.861, 5.371, 10.304], [6.352, 3.853, 5.003], [2.82, 7.609, 3.827], [10.161, 11.64, 5.76], [11.144, 3.293, 11.199], [3.857, 0.253, 4.047], [7.325, 4.03, 7.825], [5.846, 1.335, 8.681], [6.677, 0.8, 4.349], [4.422, 8.537, 9.306], [2.039, 3.18, 10.627], [5.485, 6.48, 11.439], [10.139, 4.681, 8.741], [3.346, 0.218, 7.087], [0.887, 0.73, 5.695], [0.211, 8.17, 2.67], [2.308, 9.601, 8.812]]}}, "structure_relaxed_by_dft": {"cubic_cell_side_angstrom": 11.787, "positions_angstrom": {"B": [[4.495, 6.702, 2.212], [6.012, 8.801, 7.952], [3.846, 4.162, 10.84], [8.294, 3.824, 3.163], [8.831, 3.822, 0.619]], "K": [[0.226, 7.335, 10.273], [7.098, 10.817, 10.579], [8.816, 6.902, 1.453], [0.319, 7.787, 6.825], [9.964, 10.088, 1.764], [11.368, 0.248, 9.247], [5.983, 2.525, 0.524], [10.684, 4.857, 5.493], [6.914, 7.157, 5.488], [3.31, 0.146, 11.053], [0.871, 5.011, 1.518]], "O": [[3.055, 10.871, 3.147], [10.218, 4.235, 0.34], [6.633, 11.765, 7.955], [3.072, 4.335, 9.713], [8.773, 8.543, 3.489], [10.977, 1.804, 11.41], [6.809, 4.924, 9.057], [6.861, 6.712, 10.936], [4.435, 1.384, 7.711], [1.759, 1.739, 9.704], [8.617, 2.382, 0.589], [6.552, 4.43, 6.44], [4.273, 7.751, 3.09], [4.057, 5.429, 2.555], [0.498, 2.077, 4.689], [6.922, 9.338, 7.06], [8.909, 11.09, 6.873], [1.14, 11.277, 4.812], [8.878, 4.255, 7.613], [11.275, 0.266, 6.522], [10.485, 9.699, 5.268], [9.497, 7.222, 5.782], [3.891, 11.75, 5.564], [0.671, 9.638, 8.822], [2.355, 8.88, 4.699], [10.364, 3.559, 9.557], [5.367, 7.621, 7.841], [9.732, 0.367, 4.545], [5.615, 1.136, 10.128], [11.255, 7.603, 3.914], [2.872, 10.982, 7.909], [11.234, 5.617, 8.013], [10.134, 0.909, 2.043], [7.69, 0.874, 3.102], [5.229, 0.469, 3.369], [0.779, 3.934, 10.951], [8.425, 4.369, 1.95], [6.414, 2.084, 5.112], [3.183, 9.473, 10.031], [6.847, 2.485, 8.131], [3.121, 6.255, 4.873], [3.304, 3.107, 11.579], [11.415, 7.665, 1.199], [9.249, 11.602, 11.586], [5.122, 6.973, 1.043], [0.726, 9.606, 2.746], [1.948, 1.276, 6.675], [1.752, 7.194, 2.794], [9.16, 5.925, 9.687], [2.916, 1.649, 3.73], [2.124, 4.064, 3.91], [4.7, 4.054, 4.675], [0.931, 2.57, 2.063], [4.31, 7.205, 10.286], [7.246, 4.296, 3.942], [9.18, 2.888, 3.699], [2.934, 8.324, 8.0], [7.882, 4.402, 11.457], [4.92, 4.871, 11.288], [5.509, 9.471, 9.064], [6.848, 11.301, 5.287]], "Si": [[9.841, 8.236, 4.623], [1.769, 10.171, 3.846], [3.491, 4.89, 4.03], [1.559, 2.542, 3.472], [9.26, 1.294, 3.329], [9.705, 1.17, 0.449], [7.302, 10.903, 6.796], [7.72, 5.468, 10.286], [6.222, 3.684, 5.052], [2.874, 7.555, 3.929], [10.099, 11.171, 5.777], [11.039, 3.372, 11.015], [3.741, 0.307, 3.982], [7.282, 3.988, 7.827], [5.832, 1.279, 8.577], [6.56, 0.711, 4.25], [4.212, 8.34, 9.102], [2.083, 3.105, 10.357], [5.283, 6.461, 11.293], [10.012, 4.897, 8.661], [3.309, 0.457, 7.03], [0.77, 0.823, 5.68], [0.313, 7.992, 2.576], [2.236, 9.68, 8.695]]}}, "run_times": ["melt and quench on the learned potential PET-MAD-S 1.6 (with VASP's single points, to correct its pressure), 6 runs (97 to 103 atoms): 5,951 to 6,383 s each on 4 vCPUs (AMD EPYC).", "r²SCAN+rVV10 relaxation in VASP, 6 runs (97 to 103 atoms): 486 to 3,406 s each on 16 vCPUs (AMD EPYC).", "r²SCAN response to a field in VASP, 4 runs (97 to 103 atoms): 703 to 2,268 s each on 16 vCPUs (AMD EPYC, Intel Xeon).", "r²SCAN+rVV10 force constants in VASP, 4 runs (97 to 103 atoms): 462 to 1,414 s each on 16 vCPUs (AMD EPYC, Intel Xeon).", "r²SCAN+rVV10 elastic constants in VASP, 5 runs (97 to 103 atoms): 838 to 2,429 s each on 16 vCPUs (AMD EPYC, Intel Xeon).", "HSE06 levels in VASP, 4 runs (97 to 103 atoms): 167 to 294 s each on 16 vCPUs (AMD EPYC, Intel Xeon).", "r²SCAN optical spectrum in VASP, 4 runs (97 to 103 atoms): 600 to 1,291 s each on 16 vCPUs (AMD EPYC, Intel Xeon).", "r²SCAN response to a field in VASP (again, by damped steps, as the Born charges had missed their sum rule) (103 atoms): 3,022 s on 16 vCPUs (AMD EPYC).", "r²SCAN+rVV10 elastic constants in VASP, with no result: 1,372 s on 16 vCPUs (AMD EPYC)."]}